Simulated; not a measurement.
{"formula": "Mg2Ni4C", "space_group": "I4_1/amd", "property": "orbital make-up of the electronic states", "method": {"name": "r²SCAN, with Löwdin's projections of the states", "program": "our DFT code", "known_error": "In our tests on 61 crystals, our DFT code and VASP agreed within 0.05 eV on a centre and 1 point on a share nine times in ten, but another choice of orbitals often changes a share by 10 to 60% of itself, and typically moves a centre by 0.1 eV, or by 0.3 for an early metal's d and 0.7 for a metal's p."}, "notes": ["Our DFT code projects the states on free atoms' orbitals, made orthogonal by Löwdin's method, and our own script averages over energy, so counts and shares are approximate.", "A shell's centre is the mean energy of the middle 80% of its filled states, over all its element's atoms, and its marks are the means around their 10% and 90% points. Its count includes its share of the bonds, so a formally empty shell has one too.", "Energies are from the Fermi level, and states are counted down to −12 eV, or −17 for C 2p. A shell may have gaps between its marks, so its centre is a mean and needn't be a level. Weight in a distant band can pull a mark far out, and the centre too.", "Densities of states are of both spins, and are converged to about 5%, except beside narrow peaks and in dips. Those at the Fermi level are averaged over about 0.1 eV, so beside a steep edge they take in its tail.", "The rest of the states lies in shells that aren't named, such as most elements' outer s, or in no orbital, as between the atoms. Most metals' empty p shells aren't projected on, so their neighbours' counts and shares take in part of that weight."], "values": {"filled_shells": {"Ni 3d": {"electrons_per_atom": 8.9, "centre_eV": -2.07, "lower_mark_eV": -3.9, "upper_mark_eV": -0.9}, "C 2p": {"electrons_per_atom": 3.6, "centre_eV": -5.85, "lower_mark_eV": -7.3, "upper_mark_eV": -2.5}}, "states_at_the_fermi_level_per_eV_per_atom": 0.53, "mean_states_per_eV_per_atom_in_ranges_from_the_fermi_level": {"−1.5 to 0 eV": 1.16, "−0.3 to 0 eV": 0.53, "0 to 0.3 eV": 0.48, "0 to 1.5 eV": 0.33}, "shares_at_the_fermi_level_percent": {"Ni 3d": 67, "C 2p": 13, "the rest": 20}, "states_at_the_fermi_level_per_eV_per_atom_of_its_element": {"Ni 3d": 0.62, "C 2p": 0.47}}, "structure": {"origin_choice": 2, "cell": {"a": 3.8, "c": 22.467}, "sites": [["Mg", "8e", 0, 0.25, 0.2952], ["Ni", "8e", 0, 0.25, 0.1229], ["Ni", "8e", 0, 0.25, 0.7919], ["C", "4a", 0, 0.75, 0.125]], "relaxed_in": "r²SCAN", "starting_structure": "a calculated one, made by putting other elements into a structure from the Materials Project or the Crystallography Open Database and relaxing it with the learned potential PET-OMat"}, "ground_state": {"method": "r²SCAN", "program": "our DFT code", "energy_above_hull_meV_per_atom": 40, "magnetic_order": "none"}, "notes_on_the_results": {"notes": ["Within 1.5 eV of the Fermi level the density of states, per eV and atom and averaged over about 0.1 eV, is highest (2.56) at −1.25 eV. It stays above half of that from −2.53 to −0.93 eV, which reaches beyond those 1.5 eV. Within 1.5 eV of the Fermi level it is lowest (0.19) at +1.15 eV."]}, "run_times": {"this_property": ["Our DFT code, r²SCAN single point with density of states (14 atoms, 10×10×10 k-mesh, 18×18×18 k-mesh for the density of states): 47 s on 16 vCPUs (AMD EPYC)."]}}